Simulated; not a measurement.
{"title": "The residual resistivity of CoAl (CsCl type) with C between the sites, 11.8 for each 100 of all its sites", "composition, at.%": {"Co": 44.7, "Al": 44.7, "C": 10.5}, "the perfect crystal": "CoAl (CsCl type), Pm-3m (221)", "series": ["The residual resistivity of CoAl (CsCl type) with C between the sites", "The residual resistivity of CoAl (CsCl type) with defects, about 12 for each 100 of all the crystal's sites", "The residual resistivity of conductors with C between the sites, about 12 for each 100 of all the crystal's sites"], "method": "The Kubo–Greenwood formula, summed by our own script on the levels and velocities of plane-wave PAW DFT in VASP 6.6.1, in PBEsol, r²SCAN and LDA, all on structures that PBEsol relaxed at 520 eV on 2×2×2 k-points. Each method has one self-consistent run on each cell, on 8 other inequivalent k-points, at 400 eV, with a Gaussian smearing of 0.1 eV and the PBE PAW datasets C, Al and Co. The moments are collinear and began parallel, but were free to turn over, and no other magnetic order was tried. Each spin's resistivity is fitted alone, and the two are combined in parallel, as if no spin flipped. PBEsol comes first, since r²SCAN tends to overestimate metals' moments. Since weak moments are easily lost, each run's charge first settled without spin, and moments of 0.8 μB on each Co then had 20 steps of plain mixing, before Pulay's. The atoms' relaxation lacked that care, and may have had smaller moments or none. The perfect crystal was run without spin, though r²SCAN gives it moments in some of our other runs. A periodic cell conducts perfectly by itself, so each one's conductivity, as a mean over directions, was summed with an added scattering rate η of 0.1 to 0.5 eV (a Lorentzian's half width), and fitted to 1/(ρ + aη) + cη. The result is the cells' mean ρ, and the extrapolation is our own. The atoms are at rest, so it leaves out phonons, as well as grain boundaries, surfaces, spin–orbit coupling and localisation beyond the cell.", "structures found by": "Three supercells of different shapes each had 106 Co and 106 Al sites. In each, 25 C atoms were put at random, but at least 2.45 Å apart, on images of one place. That place is the lowest that the learned potential PET-MAD found for a lone one, by relaxing it from 4 holes and points between neighbours. Each cell was shaken and relaxed on PET-MAD, and PBEsol then relaxed its atoms and its cell. The disorder is frozen in, and wasn't annealed. We didn't calculate whether the crystal would hold so much, or would hold it in this form, so a real film may instead have other defects, clusters or a second phase.", "our tests": "We compared about 680 of our results with about 3 defects for each 100 sites, in PBEsol, with the dilute limit by another method and program, which they needn't match exactly. In hosts with ample carriers, about 530 defects with no spin gave a median of 0.99 times that limit, with four fifths between 0.78 and 1.22 times, and all between 0.3 and 2.5. Another 70 weak scatterers, whose limit is under 5 µΩ·cm, gave 0.8 to 2.3 times, and 34 that were run with spin 0.2 to 1.9. In semimetals and other hosts with few carriers, 46 gave 0.1 to 3.3 times. That leaves out the cases that we call unresolved and ten whose guests lay in another place, and no larger amount was compared. The functionals share these errors, so their spread is no bound on them.", "lab check": "This method narrowly passed its lab check on crystals. r²SCAN (or PBEsol, for three with moments) was off by a factor of 1.32 on average, where our limit for passing is 1.35, against the measured residual resistivities of 21 crystals with 2 to 26% of vacancies or solutes. It gave 0.6 to 1.3 times the measured value, but 3.5 times for one nitride whose perfect crystal is unstable. It put in the right order all ten pairs that differ only in amount, and whose measured values differ by over 20%. None had interstitials or exchanged atoms, and none was of NiAl, TiN, Ru, Mo, Rh or Ir.", "doubts": ["Its moments began parallel, and its electrons' spins never flip. Unaligned moments or spin–orbit coupling could raise the value. r²SCAN tends to overestimate metals' moments.", "Some of these results are doubtful; see the notes after them."], "results": {"PBEsol": {"the residual resistivity, in µΩ·cm": 168, "the same from each cell alone, µΩ·cm": [170, 159, 175], "the same from η of 0.2 to 0.6 eV, µΩ·cm": 172, "the same for each spin alone, along the starting moments and against them, as a mean over the cells with spin, µΩ·cm": [270, 440], "the same for the perfect crystal, which should give zero, µΩ·cm": 3.5, "states at the Fermi level, per eV and atom": 0.53, "the perfect crystal's states there": 0.36, "mean and largest size of an atom's moment, μB": [0.15, 0.79], "each cell's net moment and the sum of its atoms' moments' sizes, μB": [[40.4, 41.5], [28.4, 28.9], [34.6, 35.3]]}, "r²SCAN": {"the residual resistivity, in µΩ·cm": 169, "the same from each cell alone, µΩ·cm": [151, 179, 177], "the same from η of 0.2 to 0.6 eV, µΩ·cm": 178, "the same for each spin alone, along the starting moments and against them, as a mean over the cells with spin, µΩ·cm": [280, 440], "the same for the perfect crystal, which should give zero, µΩ·cm": 3.5, "states at the Fermi level, per eV and atom": 0.3, "mean and largest size of an atom's moment, μB": [0.3, 1.23], "each cell's net moment and the sum of its atoms' moments' sizes, μB": [[70.5, 73.8], [70.4, 75.5], [61.8, 67.3]]}, "LDA": {"the residual resistivity, in µΩ·cm": 158, "the same from each cell alone, µΩ·cm": [167, 147, 162], "the same from η of 0.2 to 0.6 eV, µΩ·cm": 161, "the same for each spin alone, along the starting moments and against them, as a mean over the cells with spin, µΩ·cm": [280, 360], "the same for the perfect crystal, which should give zero, µΩ·cm": 3.2, "states at the Fermi level, per eV and atom": 0.71, "the perfect crystal's states there": 0.37, "mean and largest size of an atom's moment, μB": [0.07, 0.57], "each cell's net moment and the sum of its atoms' moments' sizes, μB": [[22.1, 22.1], [11.3, 11.4], [17.9, 17.9]]}}, "the methods' range, as % of their mean": 7, "the resistivity over the number of defects for each 100 of all the sites, µΩ·cm": {"PBEsol": 14, "r²SCAN": 14, "LDA": 13}, "the relaxed cells, in PBEsol": {"density, g/cm³": 5.91, "the perfect crystal's density, g/cm³": 6.36, "swelling over the perfect crystal with as many sites, % by volume (unsure by 0.5 points or more)": 11.1, "a guest's mean number of host atoms within 1.25 times its distance from the second nearest": {"Al": 3.6, "Co": 2.2}, "the largest principal strain of any cell against the perfect crystal, at equal volumes, % (unsure by up to 2 points)": 3.9, "rms move of the atoms from their sites, Å": 0.21, "shortest and typical distance from an atom of the first element to the nearest of the second, Å": {"C–C": [2.77, 3.28], "C–Al": [1.96, 2.07], "C–Co": [1.68, 1.73], "Al–Al": [2.61, 2.77], "Al–Co": [2.24, 2.41], "Co–Co": [2.46, 2.71]}}, "the first cell": {"vectors, Å": [[-0.006, -11.926, 5.795], [2.902, -5.973, -11.614], [14.416, 2.981, 2.883]], "atoms, Å": [["C", 11.58, -6.04, -4.39], ["C", 2.97, -8.86, 1.46], ["C", 8.71, -10.44, -2.89], ["C", 8.66, -7.31, 2.92], ["C", 14.33, -2.95, 4.23], ["C", 7.19, -3.2, -2.99], ["C", 5.76, -11.87, -4.35], ["C", 10.15, -14.99, -3.07], ["C", 7.23, -2.95, 2.75], ["C", 14.39, -7.51, -2.89], ["C", 14.42, -4.46, 0.0], ["C", 5.73, -4.47, -8.68], ["C", 14.51, -1.64, -2.94], ["C", 5.89, -11.99, 1.73], ["C", 2.79, -10.41, 5.81], ["C", 7.21, -8.98, -5.77], ["C", 11.53, -11.89, -4.31], ["C", 7.04, -0.01, -0.62], ["C", 2.73, -4.58, -0.02], ["C", 14.42, -13.51, -2.9], ["C", 11.56, -1.52, -3.06], ["C", 14.52, -10.13, 3.0], ["C", 5.75, -6.01, -4.37], ["C", 10.11, -11.92, -0.07], ["C", 14.29, -8.95, 7.2], ["Al", 4.26, -10.45, -7.24], ["Al", 4.22, -16.36, -4.32], ["Al", 4.25, -13.39, -4.35], ["Al", 4.27, -13.39, -1.34], ["Al", 4.27, -10.41, -4.36], ["Al", 4.38, -10.41, -1.49], ["Al", 4.39, -10.46, 1.54], ["Al", 4.35, -10.36, 4.41], ["Al", 4.2, -7.54, -7.31], ["Al", 4.24, -7.48, -4.32], ["Al", 4.37, -7.51, -1.49], ["Al", 4.43, -7.37, 1.53], ["Al", 4.42, -7.34, 4.34], ["Al", 4.22, -4.45, -7.22], ["Al", 4.23, -4.51, -4.41], ["Al", 4.26, -4.53, -1.41], ["Al", 4.24, -4.55, 1.46], ["Al", 7.14, -10.48, -7.32], ["Al", 4.32, -13.43, 1.46], ["Al", 4.26, -1.54, -1.48], ["Al", 4.18, -1.6, 1.48], ["Al", 7.2, -16.37, -4.36], ["Al", 7.23, -13.34, -4.39], ["Al", 7.15, -13.5, -1.31], ["Al", 7.24, -10.42, -4.32], ["Al", 7.17, -10.33, -1.39], ["Al", 7.18, -10.32, 1.51], ["Al", 7.25, -10.1, 4.42], ["Al", 7.21, -7.53, -7.32], ["Al", 7.3, -7.43, -4.31], ["Al", 7.21, -7.4, -1.34], ["Al", 7.15, -7.41, 1.44], ["Al", 7.15, -7.38, 4.39], ["Al", 10.1, -13.37, -4.42], ["Al", 7.27, -4.53, -7.25], ["Al", 7.29, -4.61, -4.51], ["Al", 7.22, -4.56, -1.34], ["Al", 7.15, -4.48, 1.33], ["Al", 7.23, -4.43, 4.29], ["Al", 7.25, -1.64, -4.35], ["Al", 7.3, -1.84, -1.45], ["Al", 7.18, -1.43, 1.3], ["Al", 10.16, -7.41, -7.44], ["Al", 7.18, 1.33, 1.32], ["Al", 10.19, -13.58, -1.45], ["Al", 10.17, -10.29, -4.41], ["Al", 10.11, -10.26, -1.36], ["Al", 10.04, -10.36, 1.43], ["Al", 10.08, -10.38, 4.36], ["Al", 10.1, -7.51, -4.36], ["Al", 10.09, -7.42, -1.33], ["Al", 10.14, -7.43, 1.41], ["Al", 10.2, -7.47, 4.36], ["Al", 13.02, -13.4, -4.46], ["Al", 10.1, -4.59, -7.4], ["Al", 10.09, -4.58, -4.52], ["Al", 10.12, -4.54, -1.36], ["Al", 10.22, -4.42, 1.36], ["Al", 10.22, -4.36, 4.3], ["Al", 10.05, -1.57, -4.46], ["Al", 10.13, -1.54, -1.49], ["Al", 10.21, -1.48, 1.35], ["Al", 13.11, -7.48, -7.36], ["Al", 10.15, 1.39, 1.34], ["Al", 13.03, -13.46, -1.35], ["Al", 12.98, -10.37, -4.42], ["Al", 13.05, -10.35, -1.32], ["Al", 13.02, -10.33, 1.49], ["Al", 12.86, -10.42, 4.28], ["Al", 13.0, -7.57, -4.46], ["Al", 12.95, -7.52, -1.35], ["Al", 12.9, -7.41, 1.47], ["Al", 12.91, -7.32, 4.3], ["Al", 12.94, -7.33, 7.19], ["Al", 13.07, -4.61, -7.33], ["Al", 13.04, -4.54, -4.49], ["Al", 12.95, -4.54, -1.45], ["Al", 12.89, -4.53, 1.43], ["Al", 12.93, -4.53, 4.3], ["Al", 15.85, -10.49, -4.37], ["Al", 13.08, -1.63, -4.46], ["Al", 12.96, -1.42, -1.52], ["Al", 12.97, -1.41, 1.33], ["Al", 12.92, -1.42, 4.3], ["Al", 12.96, 1.35, 1.35], ["Al", 15.88, -4.61, -7.24], ["Al", 15.88, -13.36, -1.35], ["Al", 15.89, -10.42, -1.38], ["Al", 15.96, -10.34, 1.41], ["Al", 1.65, -13.36, 1.48], ["Al", 15.87, -7.45, -4.37], ["Al", 15.92, -7.52, -1.43], ["Al", 1.55, -10.43, -1.5], ["Al", 1.48, -10.34, 1.49], ["Al", 1.33, -10.39, 4.33], ["Al", 15.91, -4.54, -4.45], ["Al", 15.96, -4.51, -1.48], ["Al", 1.53, -7.56, -1.53], ["Al", 1.35, -7.47, 1.5], ["Al", 4.2, -13.41, -7.23], ["Al", 15.96, -1.54, -4.44], ["Al", 1.58, -4.48, -4.36], ["Al", 1.37, -4.35, -1.6], ["Al", 1.38, -4.44, 1.54], ["Al", 1.38, -1.53, -1.55], ["Al", 4.25, -7.54, -10.12], ["Co", 17.23, -8.95, -5.65], ["Co", 17.23, -3.01, -8.48], ["Co", 2.85, -14.87, -5.76], ["Co", 2.9, -14.83, -2.88], ["Co", 2.84, -11.94, -5.8], ["Co", 2.93, -11.91, -2.87], ["Co", 2.95, -11.81, 0.02], ["Co", 2.88, -11.88, 2.94], ["Co", 2.86, -9.03, -8.69], ["Co", 2.85, -8.97, -5.79], ["Co", 2.93, -8.99, -2.94], ["Co", 2.96, -8.96, -0.24], ["Co", 2.87, -8.84, 3.17], ["Co", 2.87, -6.02, -8.71], ["Co", 2.88, -6.04, -5.86], ["Co", 2.87, -5.98, -2.9], ["Co", 2.87, -6.3, -0.01], ["Co", 2.8, -6.0, 2.92], ["Co", 2.92, -2.97, -5.82], ["Co", 2.89, -2.97, -2.93], ["Co", 2.75, -2.84, -0.06], ["Co", 2.76, -0.23, -0.06], ["Co", 5.79, -14.64, -5.88], ["Co", 5.7, -14.66, -2.8], ["Co", 5.72, -12.01, -6.06], ["Co", 5.77, -11.98, -2.62], ["Co", 5.76, -11.87, -0.03], ["Co", 6.02, -11.9, 3.48], ["Co", 5.68, -9.0, -8.68], ["Co", 5.49, -8.89, -5.81], ["Co", 5.81, -8.89, -2.88], ["Co", 5.76, -8.92, 0.04], ["Co", 5.74, -8.87, 2.97], ["Co", 5.73, -8.81, 5.85], ["Co", 5.69, -6.21, -8.65], ["Co", 5.7, -6.04, -6.09], ["Co", 5.74, -5.98, -2.64], ["Co", 5.73, -5.97, 0.03], ["Co", 5.77, -5.87, 2.88], ["Co", 5.73, -3.06, -5.78], ["Co", 5.48, -3.15, -2.88], ["Co", 5.65, -3.02, 0.0], ["Co", 5.5, -3.09, 2.83], ["Co", 5.42, -0.11, 0.12], ["Co", 8.43, -14.82, -2.92], ["Co", 8.72, -11.82, -5.87], ["Co", 8.62, -12.19, -2.76], ["Co", 8.38, -11.91, 0.04], ["Co", 8.63, -11.89, 2.93], ["Co", 8.92, -8.89, -5.98], ["Co", 8.66, -8.69, -2.73], ["Co", 8.61, -8.88, 0.07], ["Co", 8.67, -9.05, 2.9], ["Co", 8.72, -8.91, 5.85], ["Co", 8.57, -6.05, -8.8], ["Co", 8.71, -6.06, -5.96], ["Co", 8.7, -5.97, -2.87], ["Co", 8.67, -5.92, 0.07], ["Co", 8.73, -5.61, 2.83], ["Co", 8.69, -3.1, -5.87], ["Co", 8.93, -3.18, -2.96], ["Co", 8.74, -3.02, 0.01], ["Co", 8.96, -2.96, 2.79], ["Co", 8.79, -0.1, -0.12], ["Co", 11.87, -15.0, -2.97], ["Co", 11.63, -11.84, -6.07], ["Co", 11.58, -11.82, -2.57], ["Co", 11.83, -11.88, 0.06], ["Co", 11.38, -11.71, 2.84], ["Co", 11.61, -8.91, -5.92], ["Co", 11.55, -8.92, -2.82], ["Co", 11.55, -8.92, 0.06], ["Co", 11.5, -8.93, 2.87], ["Co", 11.56, -8.94, 5.75], ["Co", 11.62, -6.04, -8.86], ["Co", 11.6, -6.03, -6.13], ["Co", 11.52, -6.02, -2.66], ["Co", 11.55, -5.99, 0.02], ["Co", 11.51, -5.91, 2.85], ["Co", 11.52, -5.9, 5.74], ["Co", 11.6, -3.15, -5.92], ["Co", 11.51, -3.28, -2.95], ["Co", 11.6, -2.96, -0.09], ["Co", 11.64, -2.94, 2.79], ["Co", 11.56, 0.01, -0.12], ["Co", 11.59, -0.04, 2.82], ["Co", 14.5, -3.32, -8.75], ["Co", 14.4, -11.76, -2.86], ["Co", 14.48, -11.87, 0.09], ["Co", 14.71, -11.85, 2.89], ["Co", 14.47, -8.96, -5.83], ["Co", 14.43, -9.22, -2.9], ["Co", 14.45, -8.89, 0.07], ["Co", 14.46, -8.45, 2.88], ["Co", 14.38, -8.93, 5.47], ["Co", 14.46, -6.04, -5.86], ["Co", 14.49, -5.81, -2.95], ["Co", 14.43, -6.2, 0.06], ["Co", 14.44, -5.9, 2.85], ["Co", 14.39, -5.93, 5.81], ["Co", 14.47, -3.1, -5.87], ["Co", 14.45, -3.34, -2.96], ["Co", 14.4, -2.74, -0.1], ["Co", 14.41, -3.02, 2.52], ["Co", 14.43, 0.05, -0.17], ["Co", 14.39, -0.01, 2.87]]}, "notes_on_the_results": {"doubts": ["A cell changed its shape by 4%, which a film's surroundings might not allow.", "A relaxation stopped early, with forces of up to 0.30 eV/Å and pressures of up to 0.4 GPa."]}, "run_times": ["relaxations with the learned potential PET-MAD, and not DFT, 5 runs (55 to 237 atoms): 20 to 649 s each on 4 vCPUs (AMD EPYC, Intel Xeon).", "PBEsol test for moments, in VASP, 4 runs (212 to 237 atoms): 1,683 to 3,544 s each on 32 vCPUs (AMD EPYC, Intel Xeon).", "PBEsol relaxation, in VASP, 11 runs (212 to 237 atoms): 335 to 20,940 s each on 32 vCPUs (AMD EPYC, Intel Xeon).", "r²SCAN single point with optical matrix elements, in VASP, 6 runs (212 to 237 atoms): 1,456 to 26,668 s each on 32 vCPUs (AMD EPYC, Intel Xeon).", "PBEsol single point with optical matrix elements, in VASP, 6 runs (212 to 237 atoms): 1,378 to 8,148 s each on 32 vCPUs (AMD EPYC, Intel Xeon).", "LDA single point with optical matrix elements, in VASP, 6 runs (212 to 237 atoms): 1,866 to 22,187 s each on 32 vCPUs (AMD EPYC, Intel Xeon)."]}